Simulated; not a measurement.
{"formula": "Fe16SiC4", "space_group": "C2/m", "property": "Bader charges", "method": {"name": "r²SCAN, with Bader's analysis of the density", "program": "our DFT code", "known_error": "In our tests on over 100 crystals, our DFT code's and VASP's mean charges of an element differed by 0.01 e in the median, and by about 0.3 e at most, in perchlorates, where our DFT code's match a calculation with all the electrons."}, "notes": ["Sites are numbered by element in the order of the structure's list, and are given only where an element's atoms differ by 0.05 e or more.", "A Bader charge is not an oxidation state: in a salt it's usually smaller, and in an alloy it also counts how the atoms share the space.", "Our own script averages the atoms' charges, and gives any maximum of the density on a bond between two like atoms of a non-metal or metalloid to those atoms.", "Electrons between the atoms, as in an electride, count as an atom's unless the density has a maximum there.", "The remaining notes are on the crystal's structure and ground state.", "r²SCAN puts the magnetic metals Cr, Fe and Co too low in energy beside many of their compounds, so one that has been made can seem unstable, most of all where that element is among its competing phases.", "r²SCAN can give a metal moments that are too large, or that the real one lacks, and can choose the wrong order."], "values": {"mean_charges_e": {"Fe": 0.35, "Si": -0.37, "C": -1.33}, "charges_of_unlike_sites_e": {"Fe1": 0.33, "Fe2": 0.45, "Fe3": 0.33, "Fe4": 0.47, "Fe5": 0.31, "Fe6": 0.32}, "mean_basin_volumes_Å3": {"Fe": 10.5, "Si": 12.3, "C": 9.0}}, "structure": {"cell": {"a": 9.818, "b": 7.859, "c": 6.321, "beta": 117.91}, "sites": [["Fe", "4g", 0, 0.3299, 0], ["Fe", "4i", 0.1102, 0, 0.213], ["Fe", "4i", 0.292, 0, 0.6952], ["Fe", "4i", 0.3866, 0, 0.2539], ["Fe", "8j", 0.1151, 0.2622, 0.4603], ["Fe", "8j", 0.1508, 0.1576, 0.8715], ["Si", "2c", 0, 0, 0.5], ["C", "8j", 0.2074, 0.2257, 0.2194]], "relaxed_in": "r²SCAN", "starting_structure": "a guess, made by putting other elements into another crystal's structure, and relaxing or resizing it with learned potentials"}, "ground_state": {"method": "r²SCAN", "program": "our DFT code", "energy_above_hull_meV_per_atom": 103, "magnetic_order": "ferromagnetic"}, "run_times": {"this_property": ["Our DFT code, r²SCAN single point with Bader charges (21 atoms, 441 k-points, spin-polarised): 3.2 min on 16 vCPUs (Intel Xeon)."]}}